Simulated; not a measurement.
{"formula": "HfTe3O8", "space_group": "Ia-3", "property": "spin–orbit splittings at the band edges", "method": {"name": "r²SCAN with spin–orbit coupling", "program": "dft", "known_error": "In our tests on 11 semiconductors with no atom heavier than tellurium, r²SCAN's split-off energies were typically 5% under the measured ones (in Carrier and Wei, arXiv:cond-mat/0403409), while its gaps are usually too narrow, and its spin splittings have had only one test against measurement (Sakano et al., arXiv:1205.3005)."}, "notes": ["The bands, and so the gap, were made self-consistent with spin–orbit coupling, with no atom moved.", "The crystal has an inversion, which with time reversal keeps every level twofold, so no band's spins are split.", "The remaining notes are on the crystal's structure and ground state.", "The gap in r²SCAN is typically 20 to 30% too narrow, by our tests.", "With spin–orbit coupling a gap in r²SCAN is usually too narrow, so it needn't be nearer the real one than the gap without."], "caution": "The crystal's structure or ground state is in some doubt; see the notes after the results.", "values": {"r²SCAN_gap_without_the_coupling_eV": 4.41, "r²SCAN_gap_with_the_coupling_eV": 4.27, "valence_top_at": "Γ", "conduction_bottom_at": "Γ", "valence_spin_splitting_meV": 0, "valence_spin_splitting_coefficient_α_eV_Å": 0, "conduction_spin_splitting_meV": 0, "conduction_spin_splitting_coefficient_α_eV_Å": 0}, "structure": {"cell": {"a": 11.356}, "sites": [["Hf", "8a", 0, 0, 0], ["Te", "24d", 0.203, 0, 0.25], ["O", "16c", 0.1671, 0.1671, 0.1671], ["O", "48e", 0.0635, 0.139, 0.5989]], "relaxed_in": "r²SCAN", "starting_structure": "a measured one from the Crystallography Open Database"}, "ground_state": {"method": "r²SCAN", "program": "dft", "energy_above_hull_meV_per_atom": 0, "magnetic_order": "none"}, "notes_on_the_results": {"notes": ["Without the coupling, the conduction edge at Γ is a threefold level. With it, the second pair of levels there lies 119 meV higher than the first, and the third 119 meV higher. The closest fit to one threefold level has a split-off energy of 119 meV. That doesn't count as a value, since without the coupling another level lies 453 meV higher, and the coupling here may be strong enough to mingle the two.", "Without the coupling, the valence edge isn't a threefold level that lies clear of the other bands, so it gets no split-off energy.", "The remaining notes are on the crystal's structure and ground state.", "The ground state's band edges weren't searched for again with spin–orbit coupling, so its gap with that may be too wide."]}, "run_times": {"this_property": ["r²SCAN+SOC single point with band energies (48 atoms, 3×3×3 k-mesh, with a search for the band edges over many further k-points): 43 s on 16 vCPUs (AMD EPYC)."]}}